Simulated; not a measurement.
{"formula": "Ca2MgAg3Sn4", "space_group": "P-4m2", "property": "Mössbauer parameters", "of": {"nucleus": "119Sn"}, "method": {"name": "r²SCAN", "program": "dft", "known_error": "In our tests its isomer shifts missed 27 measured ones by 0.12 mm/s on average, and its splittings were typically a quarter off, and too large for tin(II)."}, "notes": ["The parameters are for atoms at rest. Velocities are for the γ ray of 23.87 keV. The splitting has the sign of eQVzz, for the excited level's tabulated quadrupole moment Q of −132 mb (Stone, IAEA, INDC(NDS)-0833, 2021). A site's number counts its element's sites in the structure's order.", "The isomer shift is against CaSnO₃ or SnO₂, from the density at the nucleus by a straight line that is fitted to the measured shifts of 27 sites. How well it ranks similar crystals hasn't been tested.", "Spin–orbit coupling is left out, which can move the gradients at and beside Sn. In our tests it moved some heavy elements' by next to nothing, and Bi's in Bi₂Se₃ by over half.", "The remaining notes are on the crystal's structure and ground state.", "r²SCAN puts grey tin, the reference for Sn, about 0.1 eV per atom too far below white tin, the metal (against the real difference in Mehl et al., arXiv:2010.07168). So a metal's formation energy can be about 0.1 eV too high for each Sn atom, as our fit to measured intermetallics also finds, with a wide scatter. That changes its energy above the hull only where elemental Sn is a competing phase."], "structure": {"cell": {"a": 4.416, "c": 12.613}, "sites": [["Ca", "2g", 0, 0.5, 0.2476], ["Mg", "1a", 0, 0, 0], ["Ag", "1b", 0.5, 0.5, 0], ["Ag", "2g", 0, 0.5, 0.6453], ["Sn", "1c", 0.5, 0.5, 0.5], ["Sn", "1d", 0, 0, 0.5], ["Sn", "2g", 0, 0.5, 0.8571]], "relaxed_in": "r²SCAN", "starting_structure": "a calculated one from the Alexandria database"}, "values": {"sites": {"Sn1": {"isomer_shift_mm_per_s": 2.17, "quadrupole_splitting_mm_per_s": 1.09, "Vzz_1e21_V_per_m2": -13.1, "asymmetry": 0, "Vzz_axis": "along c"}, "Sn2": {"isomer_shift_mm_per_s": 2.17, "quadrupole_splitting_mm_per_s": 1.13, "Vzz_1e21_V_per_m2": -13.7, "asymmetry": 0, "Vzz_axis": "along c"}, "Sn3": {"isomer_shift_mm_per_s": 1.83, "quadrupole_splitting_mm_per_s": -0.85, "Vzz_1e21_V_per_m2": 9.97, "asymmetry": 0.43, "Vzz_axis": "at right angles to c"}}, "mean_isomer_shift_mm_per_s": 2.0}, "ground_state": {"method": "r²SCAN", "program": "dft", "energy_above_hull_meV_per_atom": 42, "magnetic_order": "none"}, "notes_on_the_results": {"notes": ["By Löwdin's projections, Sn1's valence shell holds 1.54 s and 2.95 p electrons, of which the p orbital along the axis of Vzz holds 1.22 electrons, and the two across it 0.86 each on average; Sn2's valence shell holds 1.54 s and 2.95 p electrons, of which the p orbital along the axis of Vzz holds 1.22 electrons, and the two across it 0.86 each on average; Sn3's valence shell holds 1.55 s and 3.73 p electrons, of which the p orbital along the axis of Vzz holds 1.15 electrons, and the two across it 1.29 each on average. These counts move charge from anions to cations, so they compare only between sites with like neighbours, and to about 0.03 electron. In our tests such counts followed large changes of a gradient, but not always those of about 10%. In a few test crystals an s electron was worth about +3.6 mm/s of shift, and a p electron −0.4."]}, "run_times": {"this_property": ["r²SCAN single point with electric field gradients, 2 runs (10 atoms): 17 s (768 k-points) and 39 s (1,600 k-points) on 16 vCPUs (Intel Xeon).", "r²SCAN single point (10 atoms, 384 k-points): 74 s on 4 vCPUs (Intel Xeon).", "Together these used 20 vCPU-minutes."]}}